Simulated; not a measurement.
{"formula": "C9H14CuF3O3S", "space_group": "P-1", "property": "Bader charges", "method": {"name": "r²SCAN+rVV10, with Bader's analysis of the density", "program": "our DFT code", "known_error": "In our tests on over 100 crystals, our DFT code's and VASP's mean charges of an element differed by 0.01 e in the median, and by about 0.3 e at most, in perchlorates, where our DFT code's match a calculation with all the electrons."}, "notes": ["Sites are numbered by element in the order of the structure's list, and are given only where an element's atoms differ by 0.05 e or more.", "A Bader charge is not an oxidation state: in a salt it's usually smaller, and in an alloy it also counts how the atoms share the space.", "Our own script averages the atoms' charges, and gives any maximum of the density on a bond between two like atoms of a non-metal or metalloid to those atoms.", "The remaining notes are on the crystal's structure and ground state.", "r²SCAN binds monovalent Cu in oxides too weakly against divalent Cu and the metal, by about 0.1 eV for each Cu atom in our test against measurement. So it makes Cu₂O unstable against CuO and Cu, though the real one is stable.", "r²SCAN+rVV10 puts Cu's and Ag's filled d levels too high, so such a compound's gap is typically 0.6 to 1.1 eV too narrow, and can close."], "structure": {"cell": {"a": 4.962, "b": 10.735, "c": 11.194, "alpha": 89.83, "beta": 78.53, "gamma": 82.31}, "sites": [["Cu", "2i", 0.1464, 0.1237, 0.4107], ["H", "2i", 0.0602, 0.6758, 0.0537], ["H", "2i", 0.0262, 0.4935, 0.1958], ["H", "2i", 0.1235, 0.8826, 0.9691], ["H", "2i", 0.1467, 0.6775, 0.6236], ["H", "2i", 0.1737, 0.6664, 0.8959], ["H", "2i", 0.2062, 0.8702, 0.7176], ["H", "2i", 0.1922, 0.0029, 0.1441], ["H", "2i", 0.2164, 0.1226, 0.9512], ["H", "2i", 0.2543, 0.4484, 0.9785], ["H", "2i", 0.3011, 0.3999, 0.3507], ["H", "2i", 0.3847, 0.4982, 0.1604], ["H", "2i", 0.3935, 0.1262, 0.1385], ["H", "2i", 0.4442, 0.3115, 0.0181], ["H", "2i", 0.4648, 0.2816, 0.2431], ["C", "2i", -0.0021, 0.1606, 0.2607], ["C", "2i", 0.0054, 0.3004, 0.0321], ["C", "2i", 0.0336, 0.2714, 0.3159], ["C", "2i", 0.0674, 0.1571, 0.0341], ["C", "2i", 0.1814, 0.1052, 0.1451], ["C", "2i", 0.2275, 0.4346, 0.1694], ["C", "2i", 0.2459, 0.3729, 0.0444], ["C", "2i", 0.2715, 0.345, 0.2733], ["C", "2i", 0.4068, 0.7315, 0.3071], ["O", "2i", 0.2517, 0.9392, 0.4408], ["O", "2i", 0.3351, 0.0695, 0.7222], ["O", "2i", 0.324, 0.1947, 0.5373], ["S", "2i", 0.484, 0.1331, 0.6227], ["F", "2i", 0.2691, 0.6625, 0.391], ["F", "2i", 0.2455, 0.7713, 0.2291], ["F", "2i", 0.3669, 0.3404, 0.7532]], "relaxed_in": "r²SCAN+rVV10", "starting_structure": "a measured one from the Crystallography Open Database"}, "values": {"mean_charges_e": {"Cu": 0.8, "H": 0.01, "C": 0.19, "O": -1.38, "S": 3.45, "F": -0.67}, "charges_of_unlike_sites_e": {"H1": 0.01, "H2": 0.0, "H3": -0.01, "H4": 0.05, "H5": -0.01, "H6": 0.07, "H7": 0.03, "H8": 0.02, "H9": 0.0, "H10": 0.01, "H11": 0.0, "H12": 0.0, "H13": 0.0, "H14": 0.0, "C1": -0.14, "C2": 0.02, "C3": -0.14, "C4": 0.02, "C5": 0.03, "C6": 0.03, "C7": 0.02, "C8": 0.03, "C9": 1.86}, "mean_basin_volumes_Å3": {"Cu": 13.3, "H": 6.6, "C": 7.9, "O": 16.3, "S": 4.9, "F": 15.2}}, "ground_state": {"method": "r²SCAN+rVV10", "program": "our DFT code", "energy_above_hull_meV_per_atom": 240, "magnetic_order": "none"}, "notes_on_the_results": {"notes": ["The basins leave out 5% of the cell, where the density is under 0.001 electrons per bohr³.", "The remaining notes are on the crystal's structure and ground state.", "Its volume ends 6% smaller than in the measured structure from which it began. The calculation leaves out thermal and zero-point expansion."]}, "run_times": {"this_property": ["Our DFT code, r²SCAN+rVV10 single point with Bader charges (62 atoms, 84 k-points): 71 s on 16 vCPUs (AMD EPYC)."]}}